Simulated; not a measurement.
{"formula": "YAg3Te3", "space_group": "R-3", "property": "surface energy and band edges", "of": {"face": "(1 0 -1 0)", "termination": "AgTe (out of YAg3Te3), with YAg2Te2 (out of YAg3Te3) at 2.23 Å and YAg3Te3 at 4.45 Å beneath it as cut"}, "method": {"name": "r²SCAN+rVV10 on a slab", "program": "dft"}, "notes": ["The cut isn't flat, but goes round some atoms.", "The slab is bare and stoichiometric. A learned potential (PET-OMat) chose its cut and starting positions, from which r²SCAN+rVV10 relaxed it, with its middle held.", "The values leave out spin–orbit coupling.", "The remaining notes are on the crystal's structure and ground state.", "r²SCAN+rVV10 puts Cu's and Ag's filled d levels too high, so such a compound's gap is typically 0.6 to 1.1 eV too narrow, and can close.", "With spin–orbit coupling a gap in r²SCAN+rVV10 is usually too narrow, so it needn't be nearer the real one than the gap without."], "caution": "Some of these results are doubtful; see the notes after them.", "values": {"surface_energy_J_per_m2": null, "ionisation_energy_eV": null, "electron_affinity_eV": null}, "structure": {"cell": {"a": 7.726, "c": 21.998}, "sites": [["Ag", "18f", 0.0058, 0.3626, 0.3693], ["Y", "6c", 0, 0, 0.1677], ["Te", "18f", 0.0007, 0.3187, 0.5734]], "relaxed_in": "r²SCAN+rVV10", "starting_structure": "a calculated one from the Open Quantum Materials Database", "slab": {"atoms": 112, "thickness_A": 17.8, "surface_cell": {"a": 7.73, "b": 22.0, "gamma": 90.0}}}, "ground_state": {"method": "r²SCAN+rVV10", "program": "dft", "energy_above_hull_meV_per_atom": 11, "magnetic_order": "none"}, "notes_on_the_results": {"notes": ["More than 3.5 Å below the face, neighbouring atoms move 0.6 Å against each other as the slab relaxes, so it may no longer be a piece of this crystal. So its figures are unreliable, and none is given as a value.", "The cut breaks 7.1 Ag–Te (2.90 Å) and 4.7 Y–Te (3.08 Å) bonds per nm², besides 3.5 Ag–Ag (3.16 Å) contacts, for the two new faces together."], "on_the_method": {"known_error": "None applies, since it gives no value."}}, "run_times": {"this_property": ["The learned potential PET-OMat, first guess at the structure, which DFT may not use (14 atoms): 8 s on 4 vCPUs (Intel Xeon).", "The learned potential PET-OMat, screening and relaxations of candidate slabs, 3 runs (at most 128 atoms): from 1.9 min (1 face) to 11 min (15 faces) on 16 vCPUs (AMD EPYC), summing to 16 min.", "r²SCAN+rVV10 relaxation in a fixed cell, 8 runs (cell with vacuum): from 1.8 min (56 atoms, 4 k-points, 6 steps) to 4.5 min (84 atoms, 4 k-points, 10 steps) on 16 vCPUs (Intel Xeon), summing to 24 min.", "r²SCAN+rVV10 single point, 9 runs (cell with vacuum): from 34 s (56 atoms, 6 k-points) to 2.2 min (112 atoms, 3 k-points) on 16 vCPUs, summing to 11 min.", "r²SCAN+rVV10 single point, 3 runs (14 atoms): from 15 s (48 k-points) to 39 s (33 k-points) on 4 vCPUs (Intel Xeon), summing to 76 s.", "r²SCAN+rVV10 single point (84 atoms, 6 k-points, cell with vacuum): 4 s on one H100 GPU.", "r²SCAN+rVV10 single point with band energies, 4 runs (cell with vacuum): from 2.0 min (84 atoms, 6 k-points, bands at 17 k-points) to 7.5 min (112 atoms, 3 k-points, bands at 11 k-points) on 16 vCPUs, summing to 20 min.", "r²SCAN+rVV10 single point with band energies, 2 runs (14 atoms, bands at 1 k-point): 8 s (25 k-points) and 17 s (50 k-points) on 4 vCPUs (Intel Xeon).", "HSE06 single point with band energies (14 atoms, 50 k-points, bands at 2 k-points): 1.8 min on 16 vCPUs (Intel Xeon).", "HSE06 single point, 2 runs (2 k-points, cell with vacuum): 4.7 min (56 atoms) and 5.8 min (70 atoms) on 16 vCPUs (Intel Xeon).", "Together these used 22 vCPU-hours and 4 s of an H100.", "These runs were for 4 cuts of its faces together."]}}